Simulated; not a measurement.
{"material": "amorphous SiO₂/largely crystalline HfO₂ with an oxide layer of 75% Pr and 25% Zr", "family": "dipole layers between amorphous silica and largely crystalline hafnia", "design": {"dopant": "Zr", "codopant": "Pr", "share": 75}, "added_cations_1e14_per_cm2": {"Pr": 5.44, "Zr": 1.81}, "method": "Learned potentials made this structure. NEP89 quenched the two films, and PET-MAD relaxed them, and then, with every mass set to 25 u, melted the middle of the stack at 5000 K, held it at 3200 K for 4.5 ps, cooled it to 1400 K in 9 ps and then to 100 K, and relaxed it. r²SCAN in our DFT code at 500 eV (PAW, Γ point, dipole correction) then relaxed it for up to 12 steps, towards 0.12 eV/Å. Atoms tagged 0 stayed where the potentials put them, and those tagged 2 moved as one body. The undoped stacks' and crystalline oxides' values were calculated beforehand in our DFT code, with the same PAW files. A threshold shift is the vacuum step of a blank, which is the same stack with a layer of HfO₂, less this stack's. The learned potential is poor for open 4f shells, so it melted La in place of Pr, and only the DFT relaxation tells the two apart. There Pr is trivalent, with its 4f electrons held in the core, so their levels are left out of the gap.", "check_against_measurements": "This method missed its check: for six elements, differences between mean shifts were 0.32 V off, where 0.25 was allowed and predicting no change gives 0.44. That supports a large change's direction, and not its size. The other quantities are unchecked. No measured shift was compared for Pr. No measured shift was compared for Zr.", "limits": "There is no silicon channel, gate metal or fixed charge, and the layer was put at the interface by hand. The potentials have no explicit long-range electrostatics. PET-MAD's energies favour large dipoles more than r²SCAN's do, so it probably exaggerates differences between layers. The slab's free faces can set its gap. The melt's height is fixed by an assumed volume for each oxide, which the added thickness mostly repeats.", "note": "This is one small glass. Its step scatters from glass to glass by 0.6 to 1.2 V, depending on the layer, so only the mean of many is a prediction. A state's shares are as our DFT code divides it among the atoms, and another division would give other shares.", "caution": "Some of these results are doubtful; see the notes after them.", "zero_of_the_shifts": "The blank only adds HfO₂ to HfO₂, which should shift nothing, yet its vacuum step lies 0.26 ± 0.05 V from that of the stack with no layer, for an unknown cause. So the zero of these shifts is unsure by about that much, and those from the blank were mostly more negative than the measured ones.", "threshold_shift_of_all_cells_V": {"mean": -0.411, "standard_error": 0.062, "cells": 128, "mean_from_the_stack_with_no_layer": -0.146}, "r2SCAN": {"vacuum_step_hafnia_less_silica_eV": -0.568, "slab_gap_eV": 4.455, "highest_filled_state_shares": {"O": 0.95, "Si": 0.0, "Hf": 0.04, "Pr": 0.01, "Zr": 0.0}, "lowest_empty_state_shares": {"O": 0.4, "Si": 0.01, "Hf": 0.32, "Pr": 0.15, "Zr": 0.12}, "threshold_shift_V": -0.956, "largest_force_left_eV_per_angstrom": 0.107, "dopants": {"Pr": {"effective_coordination_number": 4.86, "oxygen_bond_angstrom": 2.403, "share_of_its_oxygens_on_Si": 0.56, "share_of_its_oxygens_on_Hf": 0.44}, "Zr": {"effective_coordination_number": 4.64, "oxygen_bond_angstrom": 2.055, "share_of_its_oxygens_on_Si": 0.4, "share_of_its_oxygens_on_Hf": 0.4}}, "Si_O_Si_bridges": 40, "oxygens_on_one_Si": 16, "O_O_bonds": 0}, "structure_from_the_learned_potentials": {"cell_angstrom": [10.5, 10.5, 29.0], "elements": "O Si Si O O O Si O O O O Si O Si Si O Si Si O O O Si Si O O O O O O O O O Si O O O Si Si O O O Si O O O O Si O Si O Si O O O O Si O O Si Si O O Si Si O O Si O Si O O O Hf O O Hf O O Hf O O O Hf Hf Hf O O Hf O O Hf O O Hf O O O Hf O O O O O O Hf Hf O O O O O O O O O O O Hf Hf O O O O O O Hf Hf O O Hf O O Hf Hf Hf O O O O Hf O Hf Hf Hf O O O Pr O O O Pr O Pr Pr O O Pr O Zr O Pr Zr O O", "tags": "110111100111101011111011101101111001010000000011000001100111110010010000122122112221122122111222111111122111211212221221112122122211222221111221111111111111111111111", "positions_angstrom": [[9.303, 1.468, 9.994], [1.563, 7.961, 9.233], [0.545, 3.571, 8.656], [9.544, 3.045, 14.457], [10.391, 4.604, 9.701], [7.71, 3.568, 12.479], [7.464, 4.863, 11.483], [4.433, 6.752, 5.069], [5.133, 9.379, 5.565], [3.346, 7.12, 16.582], [4.845, 5.497, 9.303], [9.828, 5.979, 10.3], [8.586, 1.094, 13.03], [8.955, 9.348, 6.705], [4.317, 6.578, 15.395], [5.259, 4.156, 5.125], [9.07, 3.878, 15.825], [5.198, 0.676, 15.532], [3.479, 9.479, 12.678], [4.942, 9.438, 10.153], [1.039, 5.2, 14.717], [8.358, 6.497, 7.959], [0.422, 9.401, 11.312], [8.478, 5.274, 15.313], [1.186, 2.453, 9.687], [4.256, 7.725, 7.506], [8.61, 6.646, 9.503], [9.04, 5.603, 11.675], [6.817, 6.023, 7.883], [6.388, 5.862, 12.07], [0.438, 7.101, 10.036], [5.884, 6.413, 15.587], [5.685, 0.15, 9.345], [9.848, 2.943, 7.681], [9.446, 10.3, 7.919], [2.831, 2.167, 13.074], [4.066, 5.213, 5.503], [0.123, 1.839, 10.83], [5.896, 3.523, 7.535], [5.955, 1.586, 5.61], [10.474, 4.151, 5.392], [6.244, 3.152, 5.989], [1.408, 8.662, 7.742], [2.59, 8.597, 5.502], [10.284, 9.016, 5.78], [8.441, 7.936, 7.279], [3.212, 9.093, 14.218], [10.268, 2.872, 12.015], [6.064, 0.06, 6.223], [7.864, 3.404, 5.803], [1.165, 8.214, 6.209], [2.559, 4.74, 5.055], [1.379, 4.453, 7.558], [5.138, 1.491, 10.033], [9.58, 9.437, 10.392], [1.242, 4.994, 6.007], [0.971, 6.608, 6.038], [2.677, 6.792, 9.241], [8.95, 2.643, 12.984], [8.861, 0.011, 9.424], [7.288, 10.349, 9.498], [7.086, 4.357, 9.932], [9.262, 3.897, 6.467], [3.867, 6.323, 8.296], [1.754, 9.158, 10.303], [5.434, 0.229, 7.723], [4.122, 8.143, 5.908], [0.235, 8.423, 12.526], [6.134, 4.733, 8.596], [9.126, 5.378, 7.109], [7.634, 10.082, 6.066], [3.843, 5.244, 7.102], [3.918, 2.359, 18.398], [5.56, 7.721, 22.128], [5.558, 10.444, 21.935], [0.468, 2.308, 18.182], [9.059, 7.72, 22.127], [7.311, 5.234, 23.889], [0.275, 7.659, 18.674], [1.929, 6.302, 18.479], [9.062, 10.444, 21.935], [0.308, 2.794, 23.939], [9.059, 3.942, 23.516], [9.014, 5.237, 19.863], [7.254, 2.307, 18.472], [3.808, 5.235, 23.89], [9.057, 2.47, 22.127], [1.845, 5.596, 16.485], [3.808, 8.043, 23.942], [7.309, 2.793, 23.945], [9.116, 10.342, 19.752], [0.374, 1.146, 20.168], [5.42, 6.444, 18.334], [9.06, 9.191, 23.518], [0.31, 8.043, 23.941], [0.31, 10.485, 23.892], [3.949, 7.574, 14.139], [2.053, 4.874, 19.875], [0.486, 7.233, 16.489], [7.406, 9.215, 19.516], [7.267, 6.261, 20.345], [0.299, 6.33, 20.344], [9.632, 9.264, 17.89], [0.308, 5.235, 23.89], [2.06, 3.941, 23.516], [3.747, 7.683, 18.64], [9.07, 6.531, 18.372], [3.73, 9.067, 20.153], [7.309, 10.484, 23.892], [3.848, 1.114, 20.223], [4.402, 1.947, 16.251], [9.061, 5.194, 21.932], [3.787, 3.809, 19.848], [2.06, 10.444, 21.935], [5.56, 5.195, 21.933], [5.56, 2.47, 22.129], [7.348, 1.143, 20.271], [5.56, 3.941, 23.516], [7.309, 6.606, 22.416], [0.271, 3.867, 19.551], [5.611, 1.145, 18.393], [7.518, 3.873, 19.626], [2.06, 2.469, 22.127], [6.828, 8.997, 13.115], [3.809, 2.794, 23.942], [3.809, 1.354, 22.418], [5.598, 5.082, 19.719], [7.31, 8.043, 23.943], [2.058, 5.195, 21.933], [2.059, 9.191, 23.517], [2.188, 1.238, 18.344], [3.782, 6.317, 20.278], [0.308, 6.605, 22.415], [5.56, 9.191, 23.518], [0.308, 1.355, 22.417], [2.059, 7.721, 22.125], [3.809, 10.485, 23.893], [0.258, 9.084, 20.154], [2.298, 3.765, 17.597], [2.053, 10.278, 19.828], [5.178, 8.995, 18.131], [7.308, 1.355, 22.418], [3.809, 6.606, 22.415], [5.548, 10.17, 19.794], [3.672, 5.042, 15.309], [4.016, 10.119, 15.174], [1.943, 8.951, 18.183], [1.772, 2.747, 14.743], [6.017, 1.387, 14.303], [5.582, 3.695, 17.986], [9.206, 9.258, 15.102], [5.891, 3.961, 15.511], [0.793, 0.532, 11.542], [7.165, 7.962, 17.514], [5.324, 7.924, 11.886], [1.713, 9.041, 14.793], [6.484, 10.24, 16.052], [10.028, 6.92, 14.217], [0.597, 1.097, 16.282], [7.593, 10.321, 14.236], [7.827, 3.031, 16.528], [3.422, 0.85, 11.349], [0.364, 9.63, 16.22], [9.102, 1.436, 18.336], [10.335, 3.84, 16.832]]}, "structure_after_r2SCAN": {"cell_angstrom": [10.5, 10.5, 29.0], "elements": "O Si Si O O O Si O O O O Si O Si Si O Si Si O O O Si Si O O O O O O O O O Si O O O Si Si O O O Si O O O O Si O Si O Si O O O O Si O O Si Si O O Si Si O O Si O Si O O O Hf O O Hf O O Hf O O O Hf Hf Hf O O Hf O O Hf O O Hf O O O Hf O O O O O O Hf Hf O O O O O O O O O O O Hf Hf O O O O O O Hf Hf O O Hf O O Hf Hf Hf O O O O Hf O Hf Hf Hf O O O Pr O O O Pr O Pr Pr O O Pr O Zr O Pr Zr O O", "tags": "110111100111101011111011101101111001010000000011000001100111110010010000122122112221122122111222111111122111211212221221112122122211222221111221111111111111111111111", "positions_angstrom": [[9.307, 1.505, 9.966], [1.581, 7.984, 9.238], [0.545, 3.571, 8.656], [9.591, 3.178, 14.351], [10.402, 4.624, 9.688], [7.692, 3.666, 12.458], [7.459, 4.956, 11.454], [4.433, 6.752, 5.069], [5.133, 9.379, 5.565], [3.388, 7.358, 16.398], [4.837, 5.479, 9.291], [9.852, 6.003, 10.293], [8.67, 1.205, 12.9], [8.955, 9.348, 6.705], [4.37, 6.788, 15.237], [5.259, 4.156, 5.125], [9.052, 4.051, 15.668], [5.319, 0.898, 15.422], [3.572, 9.7, 12.557], [4.938, 9.494, 10.1], [1.045, 5.356, 14.576], [8.358, 6.497, 7.959], [0.44, 9.458, 11.292], [8.43, 5.408, 15.089], [1.205, 2.454, 9.668], [4.256, 7.725, 7.506], [8.634, 6.664, 9.492], [9.045, 5.661, 11.664], [6.817, 6.023, 7.883], [6.381, 5.967, 12.004], [0.457, 7.126, 10.039], [5.934, 6.649, 15.45], [5.702, 0.201, 9.338], [9.848, 2.943, 7.681], [9.446, 10.3, 7.919], [2.84, 2.363, 12.9], [4.066, 5.213, 5.503], [0.115, 1.878, 10.81], [5.896, 3.523, 7.535], [5.955, 1.586, 5.61], [10.474, 4.151, 5.392], [6.244, 3.152, 5.989], [1.408, 8.662, 7.742], [2.59, 8.597, 5.502], [10.284, 9.016, 5.78], [8.441, 7.936, 7.279], [3.315, 9.338, 14.096], [10.278, 2.994, 11.919], [6.064, 0.06, 6.223], [7.864, 3.404, 5.803], [1.165, 8.214, 6.209], [2.559, 4.74, 5.055], [1.379, 4.453, 7.558], [5.199, 1.572, 9.986], [9.582, 9.471, 10.395], [1.242, 4.994, 6.007], [0.971, 6.608, 6.038], [2.686, 6.806, 9.241], [8.972, 2.765, 12.898], [8.869, 0.04, 9.42], [7.3, 10.38, 9.482], [7.104, 4.388, 9.921], [9.262, 3.897, 6.467], [3.867, 6.323, 8.296], [1.756, 9.216, 10.272], [5.434, 0.229, 7.723], [4.122, 8.143, 5.908], [0.296, 8.476, 12.499], [6.134, 4.733, 8.596], [9.126, 5.378, 7.109], [7.634, 10.082, 6.066], [3.843, 5.244, 7.102], [3.927, 2.624, 18.188], [5.566, 7.989, 21.923], [5.565, 10.712, 21.73], [0.461, 2.564, 18.024], [9.066, 7.988, 21.922], [7.318, 5.502, 23.684], [0.268, 7.903, 18.475], [1.941, 6.559, 18.28], [9.068, 10.712, 21.73], [0.315, 3.061, 23.734], [9.066, 4.209, 23.311], [9.015, 5.506, 19.658], [7.26, 2.56, 18.289], [3.815, 5.503, 23.684], [9.064, 2.738, 21.922], [1.888, 5.83, 16.296], [3.815, 8.311, 23.736], [7.315, 3.061, 23.74], [9.116, 10.592, 19.552], [0.373, 1.412, 19.971], [5.456, 6.744, 18.161], [9.067, 9.458, 23.313], [0.316, 8.31, 23.736], [0.317, 10.753, 23.687], [3.99, 7.784, 13.98], [2.068, 5.154, 19.703], [0.516, 7.46, 16.288], [7.396, 9.49, 19.342], [7.283, 6.524, 20.145], [0.296, 6.605, 20.135], [9.612, 9.513, 17.712], [0.315, 5.503, 23.684], [2.066, 4.208, 23.311], [3.763, 7.947, 18.435], [9.056, 6.804, 18.158], [3.699, 9.328, 19.943], [7.316, 10.751, 23.687], [3.864, 1.384, 20.02], [4.453, 2.172, 16.055], [9.068, 5.462, 21.727], [3.779, 4.084, 19.617], [2.067, 10.711, 21.73], [5.566, 5.463, 21.728], [5.566, 2.738, 21.924], [7.351, 1.412, 20.072], [5.566, 4.209, 23.311], [7.315, 6.874, 22.211], [0.305, 4.144, 19.36], [5.618, 1.404, 18.19], [7.539, 4.146, 19.409], [2.066, 2.737, 21.922], [6.899, 9.146, 13.059], [3.816, 3.062, 23.737], [3.816, 1.622, 22.212], [5.62, 5.358, 19.508], [7.316, 8.31, 23.738], [2.065, 5.462, 21.728], [2.066, 9.458, 23.312], [2.196, 1.51, 18.167], [3.789, 6.586, 20.072], [0.315, 6.873, 22.21], [5.567, 9.459, 23.313], [0.314, 1.622, 22.211], [2.066, 7.989, 21.92], [3.816, 10.752, 23.688], [0.278, 9.342, 19.952], [2.302, 3.982, 17.298], [2.05, 10.539, 19.624], [5.157, 9.284, 17.938], [7.315, 1.623, 22.213], [3.815, 6.874, 22.21], [5.537, 10.441, 19.598], [3.72, 5.27, 15.119], [4.218, 10.27, 15.049], [1.899, 9.242, 17.923], [1.753, 2.97, 14.635], [6.168, 1.616, 14.223], [5.594, 3.969, 17.784], [9.261, 9.384, 14.991], [5.917, 4.155, 15.305], [0.791, 0.589, 11.533], [7.175, 8.288, 17.32], [5.357, 8.083, 11.867], [1.828, 9.385, 14.676], [6.612, 10.46, 15.971], [9.962, 7.059, 14.162], [0.619, 1.339, 16.109], [7.698, 10.473, 14.147], [7.808, 3.213, 16.348], [3.374, 1.022, 11.221], [0.46, 9.861, 16.088], [9.108, 1.685, 18.149], [10.275, 4.086, 16.708]]}, "notes_on_the_results": {"known_limit": "Where our DFT code holds a lanthanide's 4f shell in the core, it uses pslibrary's PAW files with an added f projector. That projector was set by agreement with VASP, so a repeat in VASP isn't wholly independent. "}, "run_times": ["melt and quench of 2 cells with the learned potential PET-MAD, 64 runs (165 atoms): 2,134 to 5,197 s each on 4 vCPUs (AMD EPYC, Intel Xeon).", "r²SCAN relaxation in our DFT code, 128 runs (165 atoms): 143 to 984 s each on 16 vCPUs (AMD EPYC, Intel Xeon).", "HSE06 single point in our DFT code, 4 runs (165 atoms): 661 to 1,002 s each on 16 vCPUs (AMD EPYC, Intel Xeon)."]}